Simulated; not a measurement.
{"subject": "GaN with Be on 1.39% of the Ga sites (6.1×10²⁰ cm⁻³)", "series": ["Dopants on 1.39% of the Ga sites of GaN (6.1×10²⁰ cm⁻³)", "Be on Ga in GaN"], "host": {"name": "GaN", "space_group": "P6_3mc", "conventional_vectors_ang": {"a": [1.592, 2.757, 0.0], "b": [1.592, -2.757, 0.0], "c": [0.0, 0.0, -5.184]}, "about": "Its lattice was relaxed beforehand in our DFT code, with r²SCAN.", "conduction_edge_at": "Γ", "valence_edge_at": "Γ"}, "cell": {"about": "One neutral dopant in a periodic cell with the undoped lattice, so the dopants form an ordered array, all of them substitutional, with no pairs, clusters or compensating defects. It doesn't show whether so much can be dissolved, or how much of it would be active in a real sample. In particular, one neutral dopant can't form a negative DX centre by taking another's electron.", "formula": "Ga71N72Be", "nearest_dopants_apart_ang": 11.0, "vectors_ang": [[0.0, 11.029, 0.0], [-9.552, 5.515, 0.0], [0.0, 0.0, 15.553]]}, "structure": {"method": "r²SCAN in VASP 6.6.1 (our patched build), on a k-mesh of 3×3×3, through Γ, with our own optimiser. PBEsol first relaxed 6 starts with no symmetry in a cell of 72 atoms: the dopant on its site, with its neighbours moved out or in, with a bond broken in either of two ways, and shaken. r²SCAN then relaxed the lowest few there, each with the symmetry that it nearly had, and the best once more with no symmetry and a bond stretched. The lowest, and up to three others that might be lower at this concentration, were then relaxed in this cell. A form with less symmetry is taken only if it's lower by about 0.03 eV. In r²SCAN, a dopant whose valence differs from the replaced atom's began with a moment, and unless one is given lost it, or was lower without it. A hybrid's own relaxation, which wasn't run, might trap a carrier that this leaves free.", "site": "Ga site, beside 4 N", "point_group": "3m", "keeps_the_site's_symmetry": true, "dopant's_move_ang": 0.02, "bonds_ang": ["N 1.817", "N 1.828", "N 1.828", "N 1.828"], "the_replaced_atom's_bonds_ang": ["N 1.946", "N 1.946", "N 1.946", "N 1.954"], "atoms_near_the_dopant_ang": ["Be 0.000 0.000 0.000", "N 0.000 0.000 1.817", "N 0.000 1.722 -0.612", "N -1.492 -0.861 -0.612", "N 1.492 -0.861 -0.612", "Ga 0.000 1.798 2.531", "Ga -1.557 -0.899 2.531", "Ga 1.557 -0.899 2.531", "Ga 0.000 1.807 -2.551", "Ga -1.565 -0.903 -2.551", "Ga 1.565 -0.903 -2.551", "Ga -1.561 2.710 -0.020", "Ga 3.127 -0.003 -0.020", "Ga 1.561 2.710 -0.020", "Ga -1.566 -2.706 -0.020", "Ga -3.127 -0.003 -0.020", "Ga 1.566 -2.706 -0.020", "N 0.000 0.000 -3.265", "N -1.593 2.755 1.937", "N 1.593 2.755 1.937", "N -1.590 -2.757 1.937", "N 1.590 -2.757 1.937", "N 3.183 0.002 1.937", "N -3.183 0.002 1.937", "N 3.190 1.841 -0.652", "N 0.000 -3.683 -0.652", "N -3.190 1.842 -0.652"]}, "lattice_strain": {"method": "r²SCAN in VASP 6.6.1 (our patched build): the doped cell's stress, less the undoped cell's and corrected for the plane waves' cutoff and the forces left on its atoms, over the host's stiffness. This is the strain that would free the cell, to first order, averaged over the dopant's orientations. It includes the free carriers' own effect. The bands below are at the undoped lattice, and the gap's further change is the undoped host's under this strain, in r²SCAN.", "known_error": "Against measured lattices, for 17 dopants in Si, Ge, diamond, GaAs, GaSb and two oxides, the median error in the strain over the dopants' density was 0.25 Å³, or 9%, with every sign right, which passed our check. In those oxides, Nb's in SrTiO₃ was 1% too large, and Sn's in In₂O₃ 37% too small. It has no layered host.", "mean_linear_strain_percent": -0.145, "by_axis_percent": {"across c": -0.165, "along c": -0.106}, "linear_strain_over_the_dopants'_density_ang3": -2.38, "gap's_further_change_eV": 0.028}, "bands": {"method": "Each method is a self-consistent run in VASP 6.6.1 (our patched build) on the structure above, with a Gaussian smearing of 0.08 eV and no spin–orbit coupling. Our own script unfolds its orbitals by projecting them on the host's Bloch states. A doped cell's band edge is where most of the weight of the host's edge state has gone, so the dopant's own states may lie in the gap beyond it. Where the dopant splits degenerate states, an edge or valley is the mean of those that fold onto one k-point of the cell. Changes are from the same cell with no dopant, and an edge's own shift is against the mean potential at the cores of the host's atoms beyond the dopant's neighbours. A share on an atom is that of the weight within all the atoms' spheres. Carriers count as free where over half of their orbital (or 35%, if that gives a whole number of them) lies on the host's few states nearest the edge, or nearly all on its nearest dozen, and the edge itself holds some. Two filled orbitals that share one such state evenly count as one. The plane waves reach 430 eV, with the PAW files Be_GW, Ga_d_GW and N_GW. The undoped host's Fermi surface for that many carriers comes from fine k-meshes of its primitive cell, in the same method, at 0 K, and gives the rigid bands' values. The unfolded band's shift and slope at 2 pairs of k-points then give the values with the dopant, and those with the same carriers in a uniform background in its place. Those points lie away from the array's Bragg planes, on HSE06's surface for the nearest of 0.5, 1, 2 or 3 carriers in the cell. An ordered array also slows an orbital just by mixing in the host's states that it folds nearby, as a random alloy wouldn't. So the slope is divided by that which the same mixture of up to 14 of the nearest would have in the rigid bands. The Fermi level and the edges keep the array's repulsion between those states, except among nearly level ones, whose mean is taken. The optical mass is ne²/ε₀ωp², with ωp unscreened, so a measured plasma edge lies lower by about √ε∞. It has no enhancement by phonons. None of these functionals has the carriers' dynamical screening, which narrows a real doped crystal's gap, and only the hybrid has part of their exchange. The absorption edge is the lowest vertical transition that the carriers don't block, whether or not it's allowed, with no excitons or band tails. The band that holds no carriers is taken to shift as its edge does. The array folds host states near the valence edge onto each other, and the dopant's self-consistent potential mixes them. The scattering potential is the root-mean-square matrix element between those that first become nearly level, about 0.08 eV from the edge and 0.40 Å⁻¹ apart, times the cell's volume. Where a second band is nearly level at the same wavevector, the mean includes the element with it too, which may be zero by symmetry. In the Born approximation the rate of scattering between them goes as its square. It isn't a mobility, and says nothing of scattering between other states. It's left out where the dopant mixes them strongly with further levels.", "known_error": "The masses missed our check against measured plasma energies: for 10 pairs of host and dopant, HSE06's median error was 32%, and the meta-GGAs' 19 to 34%. In HSE06, Mo in In₂O₃ got no mass, and counts as a miss. P in Ge was within 1%, Sn in In₂O₃ about 10% too light, C in GaAs 45% too heavy, and Nb in SrTiO₃ 65% too light. Two labs' masses for Al in ZnO themselves differ by a factor of 1.8. The rise of the absorption edge, or of the Fermi level over the valence edge, missed our check: for 10 donors in oxides and GaN, HSE06's was always above the measured one, by a median of 0.24 eV, or 82%, and the meta-GGAs' by 0.23 to 0.29 eV. It had the right order in 39 of the 41 pairs of one lab's samples that differ by over 0.05 eV. The gap's narrowing by carriers missed our check: for Si in β-Ga₂O₃ and Zn in GaAs, HSE06 gave only about 12% of that inferred from measurements, and the meta-GGAs about 5%. In our tests on F in ZnO and Al in Si, a cutoff of 620 eV with finer grids moved the meta-GGAs' change of gap, Fermi level and mass by at most 1%. For Al in 54 atoms of Si, a finer k-mesh moved HSE06's by 3%, 1% and under 1%. The array's shape matters. For 147 dopants in two shapes of cell, scaled to one concentration, r²SCAN's change of gap differed by a median of 0.012 eV (28% of it), and for one in ten by over 0.04 eV, or more than its own size. Between two shapes of cell, for 120 donors and acceptors in r²SCAN, the dopant's effect on the Fermi level differed by a median of 0.006 eV (2% of its depth), and for one in ten by over 0.04 eV (9%). Its effect on the mass differed by under 4% of the mass for nine in ten. ", "r²SCAN, a meta-GGA": {"k_mesh": "3×3×3, through Γ", "spin": "It was run without spin.", "outcome": "Each dopant gives 1 free hole to the host's valence band, or 6.1×10²⁰ cm⁻³.", "undoped_gap_eV": 2.326, "gap_change_eV": -0.009, "conduction_edge": {"shift_eV": 0.042, "weight_kept_percent": 100, "on_the_dopant_percent": 0.2}, "valence_edge": {"shift_eV": 0.051, "weight_kept_percent": 93, "on_the_dopant_percent": 0.3}, "free_holes": {"with_the_dopant": {"fermi_level_below_the_valence_edge_eV": 0.093, "fermi_level_below_the_conduction_edge_eV": 2.409, "absorption_edge's_rise_eV": 0.142, "optical_mass_in_electron_masses": 1.5, "unscreened_plasma_energy_eV": 0.748}, "undoped_in_a_uniform_background": {"gap_change_eV": 0.015, "fermi_level_below_the_valence_edge_eV": 0.103, "absorption_edge's_rise_eV": 0.176, "optical_mass_in_electron_masses": 1.48, "unscreened_plasma_energy_eV": 0.755}, "undoped_with_rigid_bands": {"fermi_level_below_the_valence_edge_eV": 0.103, "absorption_edge's_rise_eV": 0.162, "optical_mass_in_electron_masses": 1.47, "optical_mass_by_axis": {"across c": 1.45, "along c": 1.53}, "unscreened_plasma_energy_eV": 0.756, "states_at_the_fermi_level_per_eV_cm3": 9.5e+21}, "rigid_bands'_change_with_spin_orbit_coupling": {"fermi_level's_depth_eV": 0.002, "optical_mass_percent": 0}}, "band_at_the_fermi_surface": {"slope_over_the_undoped_band's": 0.98, "at_each_pair_of_k_points": [0.98, 0.98], "with_only_the_seven_nearest_put_down_to_the_array": 0.97, "with_the_array's_own_slowing": 0.84, "weight_kept_percent": 81, "on_the_dopant_percent": 0.4, "on_the_replaced_atom_when_undoped_percent": 0.3}}, "TASK, a meta-GGA made for band gaps": {"k_mesh": "3×3×3, through Γ", "spin": "It was run without spin.", "outcome": "Each dopant gives 1 free hole to the host's valence band, or 6.1×10²⁰ cm⁻³.", "undoped_gap_eV": 2.982, "gap_change_eV": -0.012, "conduction_edge": {"shift_eV": 0.042, "weight_kept_percent": 100, "on_the_dopant_percent": 0.2}, "valence_edge": {"shift_eV": 0.053, "weight_kept_percent": 93, "on_the_dopant_percent": 0.3}, "free_holes": {"with_the_dopant": {"fermi_level_below_the_valence_edge_eV": 0.094, "fermi_level_below_the_conduction_edge_eV": 3.065, "absorption_edge's_rise_eV": 0.142, "optical_mass_in_electron_masses": 1.46, "unscreened_plasma_energy_eV": 0.759}, "undoped_in_a_uniform_background": {"gap_change_eV": 0.018, "fermi_level_below_the_valence_edge_eV": 0.105, "absorption_edge's_rise_eV": 0.183, "optical_mass_in_electron_masses": 1.43, "unscreened_plasma_energy_eV": 0.767}, "undoped_with_rigid_bands": {"fermi_level_below_the_valence_edge_eV": 0.106, "absorption_edge's_rise_eV": 0.165, "optical_mass_in_electron_masses": 1.43, "optical_mass_by_axis": {"across c": 1.41, "along c": 1.47}, "unscreened_plasma_energy_eV": 0.768, "states_at_the_fermi_level_per_eV_cm3": 9.2e+21}}, "band_at_the_fermi_surface": {"slope_over_the_undoped_band's": 0.98, "at_each_pair_of_k_points": [0.98, 0.98], "with_only_the_seven_nearest_put_down_to_the_array": 0.96, "with_the_array's_own_slowing": 0.84, "weight_kept_percent": 81, "on_the_dopant_percent": 0.4, "on_the_replaced_atom_when_undoped_percent": 0.3}}, "LAK, a meta-GGA made for gaps and bonding": {"k_mesh": "3×3×3, through Γ", "spin": "It was run without spin.", "outcome": "Each dopant gives 1 free hole to the host's valence band, or 6.1×10²⁰ cm⁻³.", "undoped_gap_eV": 2.699, "gap_change_eV": -0.013, "conduction_edge": {"shift_eV": 0.042, "weight_kept_percent": 100, "on_the_dopant_percent": 0.2}, "valence_edge": {"shift_eV": 0.055, "weight_kept_percent": 93, "on_the_dopant_percent": 0.3}, "free_holes": {"with_the_dopant": {"fermi_level_below_the_valence_edge_eV": 0.092, "fermi_level_below_the_conduction_edge_eV": 2.778, "absorption_edge's_rise_eV": 0.136, "optical_mass_in_electron_masses": 1.52, "unscreened_plasma_energy_eV": 0.744}, "undoped_in_a_uniform_background": {"gap_change_eV": 0.014, "fermi_level_below_the_valence_edge_eV": 0.103, "absorption_edge's_rise_eV": 0.174, "optical_mass_in_electron_masses": 1.49, "unscreened_plasma_energy_eV": 0.751}, "undoped_with_rigid_bands": {"fermi_level_below_the_valence_edge_eV": 0.103, "absorption_edge's_rise_eV": 0.16, "optical_mass_in_electron_masses": 1.49, "optical_mass_by_axis": {"across c": 1.46, "along c": 1.55}, "unscreened_plasma_energy_eV": 0.752, "states_at_the_fermi_level_per_eV_cm3": 9.6e+21}}, "band_at_the_fermi_surface": {"slope_over_the_undoped_band's": 0.98, "at_each_pair_of_k_points": [0.98, 0.98], "with_only_the_seven_nearest_put_down_to_the_array": 0.97, "with_the_array's_own_slowing": 0.84, "weight_kept_percent": 80, "on_the_dopant_percent": 0.5, "on_the_replaced_atom_when_undoped_percent": 0.3}}, "no_result": {"HSE06": "It wasn't run in this cell."}}, "run_times": ["PBEsol relaxation of a doped cell in VASP, 6 runs (72 atoms): 170 to 331 s each on 8 vCPUs (AMD EPYC, Intel Xeon).", "r²SCAN relaxation of a doped cell in VASP, 5 runs (72 to 144 atoms): 1,247 to 4,190 s each on 32 vCPUs (AMD EPYC, Intel Xeon).", "r²SCAN bands of the doped cell in VASP (144 atoms): 2,960 s on 32 vCPUs (AMD EPYC).", "r²SCAN bands of the undoped cell in VASP (144 atoms): 1,414 s on 32 vCPUs (AMD EPYC).", "r²SCAN bands of the undoped cell with carriers in a uniform background in VASP (144 atoms): 1,604 s on 32 vCPUs (AMD EPYC).", "TASK bands of the doped cell in VASP (144 atoms): 3,237 s on 32 vCPUs (AMD EPYC).", "TASK bands of the undoped cell in VASP (144 atoms): 2,579 s on 32 vCPUs (AMD EPYC).", "TASK bands of the undoped cell with carriers in a uniform background in VASP (144 atoms): 1,938 s on 32 vCPUs (AMD EPYC).", "LAK bands of the doped cell in VASP (144 atoms): 1,851 s on 32 vCPUs (Intel Xeon).", "LAK bands of the undoped cell in VASP (144 atoms): 2,395 s on 32 vCPUs (AMD EPYC).", "LAK bands of the undoped cell with carriers in a uniform background in VASP (144 atoms): 2,422 s on 32 vCPUs (Intel Xeon).", "r²SCAN stress of the doped cell in VASP (144 atoms): 2,987 s on 32 vCPUs (Intel Xeon).", "r²SCAN stress of the undoped cell in VASP (144 atoms): 1,853 s on 32 vCPUs (AMD EPYC)."]}